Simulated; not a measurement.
{"formula": "Cd2TeS", "space_group": "P3m1", "property": "electronic permittivity and Born charges", "method": {"name": "HSE06 perturbation theory, with the ions held, on the structure from r²SCAN+rVV10", "program": "dft", "known_error": "In our tests of HSE06 on 19 crystals without moments, the electronic permittivity was typically 2% from the measured one, and at worst 35% too low."}, "notes": ["The indices and the reflectance, at normal incidence, hold well below the gap and above the vibrations, and the polarisability is by Clausius and Mossotti's relation. A single permittivity is a mean over directions, and the single index and the reflectance follow from the mean electronic permittivity. The principal indices are listed lowest first, and the birefringence is their spread.", "Tensors have x along a and y in the plane of a and b, and a Born tensor is that of the atom at its site's listed position, with a row for each direction of the field. An element's sites are numbered in the structure's order.", "The structure's stability wasn't tested in HSE06.", "The remaining notes are on the crystal's structure and ground state.", "The ground state's two gaps alone don't show whether spin–orbit coupling has inverted the bands.", "With spin–orbit coupling a gap in r²SCAN+rVV10 is usually too narrow, unless the bands are inverted, so it needn't be nearer the real one than the gap without."], "caution": "Some of these results are doubtful; see the notes after them.", "structure": {"cell": {"a": 4.366, "c": 7.169}, "sites": [["Cd", "1a", 0, 0, 0], ["Cd", "1b", "1/3", "2/3", 0.447], ["Te", "1a", 0, 0, 0.6059], ["S", "1b", "1/3", "2/3", 0.0943]], "relaxed_in": "r²SCAN+rVV10", "starting_structure": "a calculated one from the Materials Project"}, "values": {"electronic_permittivity": 6.16, "refractive_index": 2.48, "principal_refractive_indices": [2.478, 2.478, 2.493], "birefringence": 0.016, "reflectance_below_the_gap": 0.181, "electronic_polarisability_Å3_per_formula_unit": 17.9, "electronic_permittivity_tensor": [[6.14, 0, 0], [0, 6.14, 0], [0, 0, 6.22]], "born_charges_e": [{"site": "Cd1", "mean": 2.29, "tensor": [[2.22, 0, 0], [0, 2.22, 0], [0, 0, 2.44]]}, {"site": "Cd2", "mean": 2.08, "tensor": [[2.04, 0, 0], [0, 2.04, 0], [0, 0, 2.17]]}, {"site": "Te", "mean": -1.94, "tensor": [[-1.89, 0, 0], [0, -1.89, 0], [0, 0, -2.05]]}, {"site": "S", "mean": -2.43, "tensor": [[-2.37, 0, 0], [0, -2.37, 0], [0, 0, -2.56]]}]}, "ground_state": {"method": "r²SCAN+rVV10", "program": "dft", "energy_above_hull_meV_per_atom": 52, "magnetic_order": "none"}, "notes_on_the_results": {"notes": ["Where the gap without exact exchange is narrow or closed, as it is here, HSE06's electronic permittivity can be far off.", "Spin–orbit coupling more than halves the gap in r²SCAN+rVV10, so these values, which leave it out, may be far off.", "The remaining notes are on the crystal's structure and ground state.", "Another structure of this formula, one from Alexandria in space group I-42d, lies 33 meV per atom below the crystal.", "In r²SCAN+rVV10, a gap as narrow as this crystal's is often half the real one, or less."]}, "run_times": {"this_property": ["HSE06 single point (4 atoms, 75 k-points): 11 s on 16 vCPUs (Intel Xeon).", "HSE06 DFPT permittivity and Born charges with their ground state (4 atoms, 75 k-points, 600-point k-mesh for the field's response in a reduced basis, 1,568-point k-mesh for the sum of the electric susceptibility, 18-point k-mesh for the exact exchange in that response): 3.5 min on 32 vCPUs (Intel Xeon).", "Together these used 1.9 vCPU-hours."]}}